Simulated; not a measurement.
{"material": "amorphous Sb₂₈Ge₁₁Se₃₁Te₃₀", "family": "selector and phase-change alloys", "design": {"base": "Te", "second": "Ge", "second_percent": 11, "third": "Se", "third_percent": 31, "fourth": "Sb", "fourth_percent": 28}, "nominal_atomic_percent": {"Ge": 11.0, "Sb": 28.0, "Se": 31.0, "Te": 30.0}, "method": "One cell of this glass, which learned potentials quenched from the melt and DFT then relaxed. One cell's values scatter about the glass's. The melts were cooled under a load, which was chosen to bring six trial glasses near their measured densities. So fast a quench leaves more disorder than a real glass has, and the composition may really crystallise or unmix. VASP then calculated the cells in r²SCAN+rVV10 at one k-point, without spin. A cell counts as relaxed if no force is over 0.15 eV/Å. A learned potential proposes how the ions follow a strain or a field, and directions in which it slides are pinned. That can leave one cell's modulus a fifth too high. The moduli are Voigt's averages, an upper bound. Neighbours are counted within 0.4 Å of the sum of their covalent radii but not across four-membered rings, and their means are over the atoms. The mean bond length averages each kind of bond's median. The formation energy is from the elements' crystals and molecules, whose runs had their own cutoff and k-meshes, with no correction. The electrons' responses are plain r²SCAN's. The spectrum is of independent electrons on a finer mesh, with the empty bands raised by HSE06's shift. Tauc's line is fitted where α is 100,000 to 400,000 per cm. The index is at 1550 nm, from that spectrum alone. The index leaves out the defects' absorption, below the Tauc gap or under 0.25 eV in r²SCAN. A nearly gapless cell's index can be a fifth from the others'.", "check_against_measurements": {"summary": "Against measurements on chalcogenide films and glasses, this method's mean error, and its root-mean-square error in a change, were: density 3% low and 4% (32 cases, and 1 with no value); Young's modulus 14% low and 20% (32 cases); index 7% high and 11% (18 cases); dielectric constant κ 4% high and 24% (8 cases, and 2 with no value); Tauc gap 22% low and 29% (27 cases). Over amorphous materials of all sorts, they were 1% high and 2% for 50 bond lengths, and 1% high and 13% for 53 coordination numbers. Between like materials the Tauc gap did no better than predicting no change. There were too few cases to judge dielectric constant κ. No formation energy or thermal conductivity was compared.", "properties": {"density": {"bar": "met", "least_change_taken_as_resolved": "10%"}, "Young's modulus": {"bar": "missed, with an error in a change of 20%, against a bar of 13% and 44% for predicting no change", "least_change_taken_as_resolved": "22%"}, "refractive index": {"bar": "missed, with an error in a change of 11%, against a bar of 3.5% and 22% for predicting no change", "least_change_taken_as_resolved": "13%"}, "mean bond length": {"bar": "missed, with an error in a change of 2.7% among films, against a bar of 2% and 22% for predicting no change", "least_change_taken_as_resolved": "4%"}, "mean coordination number": {"bar": "missed, with an error in a change of 13% (15% among films), against a bar of 10% and 69% for predicting no change", "least_change_taken_as_resolved": "17%"}}, "failed": {"Tauc gap, between like materials": "an error in a change of 29%, against a bar of 9% and 24% for predicting no change"}}, "atoms_in_the_cell": {"Ge": 11, "Sb": 28, "Se": 31, "Te": 30}, "density_g_per_cm3": 5.308, "youngs_modulus_gpa": 20.077, "mean_coordination": 2.56, "mean_bond_length_angstrom": 2.668, "formation_energy_ev_per_atom": -0.097, "bulk_modulus_gpa": 16.876, "shear_modulus_gpa": 7.712, "failures": [], "structure_from_the_learned_potential": {"cubic_cell_side_angstrom": 14.753, "positions_angstrom": {"Ge": [[11.531, 8.122, 1.089], [4.155, 11.298, 0.864], [8.865, 7.359, 4.385], [0.428, 6.851, 2.086], [0.25, 2.62, 11.122], [4.549, 9.102, 8.108], [12.826, 12.407, 11.117], [6.367, 11.551, 10.116], [2.765, 4.017, 3.49], [5.473, 2.044, 5.569], [9.259, 13.808, 10.666]], "Sb": [[0.305, 3.278, 0.402], [1.098, 11.816, 2.821], [12.863, 13.045, 4.768], [5.908, 1.028, 11.956], [0.205, 6.365, 5.412], [11.151, 1.847, 6.053], [12.949, 13.955, 0.757], [11.18, 5.411, 9.445], [8.012, 4.632, 7.104], [1.36, 0.298, 11.904], [9.909, 8.789, 11.77], [1.517, 10.97, 12.522], [10.966, 3.98, 2.837], [3.04, 0.556, 1.858], [5.871, 8.625, 2.719], [6.156, 7.859, 11.375], [12.478, 8.935, 4.356], [5.827, 4.637, 14.071], [9.566, 0.262, 2.956], [8.468, 11.421, 2.928], [6.865, 13.538, 14.664], [13.201, 8.926, 8.563], [1.918, 6.562, 11.076], [7.782, 0.95, 8.199], [5.223, 12.829, 6.336], [9.467, 3.51, 14.25], [2.777, 11.141, 6.268], [14.391, 1.5, 7.852]], "Se": [[0.647, 8.841, 11.295], [14.005, 5.159, 3.289], [8.437, 1.273, 11.176], [8.073, 12.054, 11.742], [0.75, 13.494, 4.799], [1.131, 13.716, 0.949], [13.263, 3.356, 6.329], [12.373, 14.535, 7.14], [1.352, 2.098, 3.237], [8.602, 3.254, 1.939], [11.339, 14.173, 11.737], [6.727, 10.303, 4.49], [6.285, 10.229, 0.666], [10.514, 5.666, 4.747], [9.937, 9.465, 4.863], [13.005, 2.187, 9.928], [1.022, 8.355, 3.835], [10.259, 9.513, 14.195], [13.54, 10.333, 6.363], [8.164, 5.651, 13.585], [3.908, 8.8, 5.869], [6.568, 1.391, 14.453], [8.098, 7.38, 2.14], [2.953, 0.974, 9.978], [3.77, 11.985, 3.123], [7.616, 1.038, 5.508], [10.023, 2.412, 8.297], [4.244, 13.246, 14.243], [2.423, 5.028, 5.621], [9.125, 13.413, 8.353], [2.847, 10.56, 8.83]], "Te": [[2.134, 9.753, 0.296], [2.652, 5.639, 1.421], [13.112, 1.541, 13.931], [12.63, 10.995, 2.425], [2.727, 2.125, 14.225], [0.135, 13.204, 9.781], [13.568, 11.347, 13.368], [0.274, 5.99, 8.894], [6.883, 7.015, 6.013], [11.586, 5.283, 0.385], [4.444, 6.798, 9.333], [10.838, 7.645, 7.766], [12.663, 0.701, 3.166], [3.559, 0.3, 5.768], [5.163, 13.594, 9.097], [8.347, 5.323, 9.843], [6.765, 13.851, 2.702], [5.275, 3.361, 3.308], [11.846, 6.833, 11.806], [5.167, 3.699, 11.519], [4.871, 10.309, 11.868], [14.6, 4.688, 12.682], [4.55, 7.089, 13.581], [7.08, 9.827, 8.306], [10.053, 13.796, 0.494], [9.699, 12.911, 4.97], [1.911, 3.409, 9.208], [11.28, 10.727, 9.801], [5.451, 3.541, 7.702], [14.047, 7.85, 14.736]]}}, "structure_relaxed_by_dft": {"cubic_cell_side_angstrom": 14.858, "positions_angstrom": {"Ge": [[11.623, 8.011, 1.279], [4.166, 11.373, 0.903], [8.921, 7.399, 4.371], [0.498, 6.878, 2.06], [0.288, 2.648, 11.097], [4.556, 9.104, 8.185], [12.96, 12.59, 10.961], [6.435, 11.592, 10.237], [2.859, 4.083, 3.502], [5.516, 2.006, 5.622], [9.305, 13.931, 10.751]], "Sb": [[0.303, 3.172, 0.335], [1.169, 12.019, 2.963], [12.966, 13.043, 4.861], [5.966, 1.06, 12.045], [0.274, 6.457, 5.396], [11.169, 1.835, 6.09], [12.96, 14.064, 0.735], [11.291, 5.578, 9.545], [8.04, 4.666, 7.04], [1.555, 0.295, 11.664], [9.567, 8.619, 12.352], [1.611, 11.001, 12.563], [11.048, 3.869, 2.983], [3.062, 0.63, 1.942], [5.888, 8.694, 2.834], [6.259, 7.823, 11.424], [12.567, 8.924, 4.153], [5.941, 4.708, 14.228], [9.627, 0.194, 2.947], [8.592, 11.406, 2.973], [6.877, 13.625, 14.777], [13.436, 9.225, 8.514], [1.919, 6.654, 11.144], [7.808, 0.979, 8.287], [5.165, 12.947, 6.549], [9.474, 3.673, 14.284], [2.704, 11.232, 6.429], [14.421, 1.49, 7.838]], "Se": [[0.546, 8.863, 11.545], [14.132, 5.247, 3.295], [8.498, 1.296, 11.287], [8.148, 12.168, 11.843], [0.752, 13.64, 4.985], [1.101, 13.922, 1.155], [13.225, 3.374, 6.331], [12.417, 14.662, 7.25], [1.417, 2.189, 3.331], [8.796, 3.111, 1.943], [11.422, 14.24, 11.789], [6.799, 10.38, 4.567], [6.266, 10.239, 0.727], [10.602, 5.758, 4.755], [10.05, 9.493, 4.828], [13.11, 2.203, 9.973], [1.026, 8.439, 3.794], [10.525, 9.543, 14.538], [13.72, 10.386, 6.177], [8.207, 5.889, 13.648], [3.878, 8.924, 5.927], [6.565, 1.365, 14.563], [8.11, 7.433, 2.154], [3.105, 1.174, 9.8], [3.871, 12.12, 3.15], [7.589, 0.827, 5.61], [10.028, 2.48, 8.329], [4.285, 13.26, 14.322], [2.509, 5.124, 5.612], [9.139, 13.553, 8.429], [2.868, 10.573, 8.967]], "Te": [[2.066, 9.928, 0.312], [2.713, 5.652, 1.39], [13.248, 1.476, 13.91], [12.819, 11.17, 2.441], [2.802, 2.115, 14.369], [0.163, 13.531, 9.628], [13.775, 11.648, 13.255], [0.114, 6.045, 9.077], [6.902, 7.066, 5.983], [11.617, 5.251, 0.496], [4.373, 6.765, 9.31], [11.083, 7.819, 7.841], [12.727, 0.621, 3.179], [3.561, 0.281, 5.786], [5.096, 13.632, 9.335], [8.431, 5.535, 9.712], [6.849, 13.845, 2.722], [5.362, 3.357, 3.344], [11.655, 6.786, 12.087], [5.262, 3.749, 11.677], [4.987, 10.28, 11.976], [14.686, 4.628, 12.767], [4.61, 7.119, 13.623], [7.114, 9.803, 8.456], [10.103, 13.791, 0.48], [9.786, 12.942, 5.012], [1.83, 3.601, 9.168], [11.483, 10.852, 9.725], [5.491, 3.574, 7.724], [14.097, 7.866, 0.051]]}}, "run_times": ["melt and quench on a learned NEP in LAMMPS, and an anneal on PET-MAD-S 1.6, 6 runs (100 atoms): 1,067 to 1,124 s each on 4 vCPUs (AMD EPYC).", "r²SCAN+rVV10 relaxation in VASP, 6 runs (100 atoms): 721 to 1,192 s each on 16 vCPUs (AMD EPYC, Intel Xeon).", "r²SCAN response to a field in VASP, 4 runs (100 atoms): 1,607 to 7,114 s each on 16 vCPUs (AMD EPYC, Intel Xeon).", "r²SCAN+rVV10 force constants in VASP, 4 runs (100 atoms): 526 to 1,087 s each on 16 vCPUs (AMD EPYC, Intel Xeon).", "r²SCAN+rVV10 elastic constants in VASP, 6 runs (100 atoms): 934 to 1,288 s each on 16 vCPUs (AMD EPYC, Intel Xeon).", "HSE06 levels in VASP, 4 runs (100 atoms): 217 to 307 s each on 16 vCPUs (AMD EPYC).", "r²SCAN optical spectrum in VASP, 4 runs (100 atoms): 501 to 1,191 s each on 16 vCPUs (AMD EPYC, Intel Xeon)."]}